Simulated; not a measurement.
{"formula": "La2Ni3RhGa4", "space_group": "P-4m2", "property": "relaxed structure and formation energy", "method": {"name": "r²SCAN", "program": "dft", "known_error": "On alloys and other crystals with few anions or none in our tests, it missed measured formation enthalpies by 0.05 eV per atom and volumes by 1.5% on average. Its competing phases and elements may have used any of our builds. Put on one zero, their energies agreed within 0.13 meV per atom in nine of ten, but about one magnetic run in fifty ended in another state."}, "notes": ["A learned potential took the relaxation's first steps, and DFT finished it. No distortion of lower symmetry was looked for, except any that an order of spins or orbitals brings, so the crystal may be unstable against one.", "The hull is built from a list of measured and predicted phases of these elements, in the same method. Most of those were relaxed by a learned potential and then loosely by DFT, which in a few left the potential's cell as it was.", "In our tests the cohesive energies of 22 transition metals missed by 0.4 eV per atom on average, and a compound carries its elements' errors in proportion.", "The states at the Fermi level are averaged over about 0.1 eV.", "A label such as Ni1 counts that element's sites, in the structure's order.", "The formation energy is relative to double hcp La, ferromagnetic fcc Ni, fcc Rh and α-Ga.", "Our list of phases has no other structure of this formula, so none was compared."], "structure": {"cell": {"a": 4.206, "c": 9.955}, "sites": [["La", "2g", 0, 0.5, 0.2512], ["Ni", "1a", 0, 0, 0], ["Ni", "2g", 0, 0.5, 0.6268], ["Rh", "1b", 0.5, 0.5, 0], ["Ga", "1c", 0.5, 0.5, 0.5], ["Ga", "1d", 0, 0, 0.5], ["Ga", "2g", 0, 0.5, 0.8712]], "relaxed_in": "r²SCAN", "before_relaxation": {"source": "a calculated one from the Alexandria database", "space_group": "P-4m2", "cell": {"a": 4.25, "c": 9.966}, "sites": [["La", "2g", 0, 0.5, 0.2509], ["Ni", "1a", 0, 0, 0], ["Ni", "2g", 0, 0.5, 0.6261], ["Rh", "1b", 0.5, 0.5, 0], ["Ga", "1c", 0.5, 0.5, 0.5], ["Ga", "1d", 0, 0, 0.5], ["Ga", "2g", 0, 0.5, 0.8702]]}}, "values": {"formation_energy_eV_per_atom": -0.648, "energy_above_hull_meV_per_atom": 13, "cohesive_energy_eV_per_atom": 4.51, "band_gap_eV": 0.0, "states_at_fermi_level_per_eV_per_atom": 0.62, "unenhanced_sommerfeld_coefficient_mJ_per_K2_per_mol_of_atoms": 1.47, "density_g_per_cm3": 7.88, "volume_Å3_per_atom": 17.61, "magnetic_order": "none", "dimensions_of_bonding": 3, "is_polar": false, "nearest_neighbours_Å": {"Ni–Ga": 2.43, "Rh–Ga": 2.46, "La–Ni": 3.21}, "neighbours": {"La": "6 Ni (4 at 3.21 and 2 at 3.27 Å), 8 Ga (4 at 3.21 and 4 at 3.25 Å) and 2 Rh at 3.27 Å", "Ni1": "4 Ga at 2.46 Å, 4 Rh at 2.97 Å and 4 La at 3.27 Å [distorted cuboctahedron]", "Ni2": "5 Ga (1 at 2.43 and 4 at 2.45 Å) and 4 La at 3.21 Å", "Rh": "4 Ga at 2.46 Å, 4 Ni at 2.97 Å and 4 La at 3.27 Å [distorted cuboctahedron]", "Ga1 and Ga2": "4 Ni at 2.45 Å, 4 Ga at 2.97 Å and 4 La at 3.25 Å", "Ga3": "3 Ni (1 at 2.43 and 2 at 2.46 Å), 2 Rh at 2.46 Å and 4 La at 3.21 Å"}, "shortest_distances_of_other_pairs_Å": {"Ni–Ni": 3.9}, "lowest_mixture_of_other_formulas": [{"formula": "LaNiRhGa2", "space_group": "P4/nmm", "share_of_atoms": 0.5, "formation_energy_eV_per_atom": -0.745, "structure_is_from": "OQMD"}, {"formula": "LaNiGa2", "space_group": "Cmmm", "share_of_atoms": 0.2, "formation_energy_eV_per_atom": -0.672, "structure_is_from": "the Materials Project"}, {"formula": "LaNi2Ga3", "space_group": "Cmcm", "share_of_atoms": 0.15, "formation_energy_eV_per_atom": -0.612, "structure_is_by_analogy": true}, {"formula": "LaNi4Ga", "space_group": "Cmmm", "share_of_atoms": 0.15, "formation_energy_eV_per_atom": -0.408, "structure_is_by_analogy": true}], "energy_above_that_mixture_meV_per_atom": 13}, "notes_on_the_results": {"notes": ["No lower state came from starting with parallel or opposed spins."]}, "run_times": {"relaxation_and_ground_state": ["The learned potential PET-OMat, first guess at the structure, which DFT may not use (10 atoms): 10 s on 4 vCPUs (Intel Xeon).", "r²SCAN single point, 11 runs: from 13 s (10 atoms, 216 k-points, light settings) to 64 s (20 atoms, 98 k-points, spin-polarised, light settings) on 4 vCPUs (AMD EPYC), summing to 5.4 min.", "r²SCAN single point (20 atoms, 108 k-points, spin-polarised, light settings): 36 s on 16 vCPUs (AMD EPYC).", "r²SCAN relaxation, 2 runs (10 atoms, 5 steps): 15 s (256 k-points) and 15 s (486 k-points) on 16 vCPUs (AMD EPYC).", "r²SCAN single point with band energies (10 atoms, 256 k-points, bands at 126 k-points): 13 s on 16 vCPUs (AMD EPYC).", "Together these used 43 vCPU-minutes."]}}